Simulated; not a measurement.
{"material": "amorphous SiO₂/largely crystalline HfO₂ with an oxide layer of 50% Al and 50% Dy, at 3.6×10¹⁴ cations/cm²", "family": "thinner and thicker dipole layers between amorphous silica and largely crystalline hafnia", "design": {"dopant": "Al", "codopant": "Dy", "share": 50, "cations": 4}, "added_cations_1e14_per_cm2": {"Al": 1.81, "Dy": 1.81}, "method": "Learned potentials made this structure. NEP89 quenched the two films, and PET-MAD relaxed them, and then, with every mass set to 25 u, melted the middle of the stack at 5000 K, held it at 3200 K for 4.5 ps, cooled it to 1400 K in 9 ps and then to 100 K, and relaxed it. r²SCAN in our DFT code at 500 eV (PAW, Γ point, dipole correction) then relaxed it for up to 12 steps, towards 0.12 eV/Å. Atoms tagged 0 stayed where the potentials put them, and those tagged 2 moved as one body. The undoped stacks' and crystalline oxides' values were calculated beforehand in our DFT code, with the same PAW files. A threshold shift is the vacuum step of a blank, which is the same stack with a layer of HfO₂, less this stack's. The learned potential is poor for open 4f shells, so it melted Y in place of Dy, and only the DFT relaxation tells the two apart. There Dy is trivalent, with its 4f electrons held in the core, so their levels are left out of the gap. The blank's layer has as many cations as this one. What HSE06 adds to the blank is taken from a blank with eight. No cell was tested for whether bonds still join the silica to the hafnia.", "check_against_measurements": "At this dose the method failed its check. With La, Al and Y, mean shifts from the blank were 0.165 V off, where predicting no shift gives 0.166, though the three came out in the measured order. From the stack with no layer, which wasn't the check's zero, they were 0.05 V off. The measured values were interpolated or scaled from other doses, and the other elements and quantities are unchecked at this one. Measured with Al alone, in other stacks: +40 mV for each 10¹⁴/cm² (Suarez-Segovia et al., IEEE Electron Device Letters), and +0.12 V for 0.56 nm of its oxide (Zheng et al., IEEE Transactions on Electron Devices, 2022). Measured with Dy alone, in other stacks: about −0.25 V from a 1 nm cap, of which an unknown share reached the interface (Van Elshocht et al., Journal of Vacuum Science and Technology B 27, 209, 2009).", "limits": "There is no silicon channel, gate metal or fixed charge, and the layer was put at the interface by hand. The potentials have no explicit long-range electrostatics. PET-MAD's energies favour large dipoles more than r²SCAN's do, so it probably exaggerates differences between layers. The slab's free faces can set its gap. The melt's height is fixed by an assumed volume for each oxide, which the added thickness mostly repeats.", "note": "This is one small glass. Its step scatters from glass to glass by 0.6 to 1.2 V, depending on the layer, so only the mean of many is a prediction. A state's shares are as our DFT code divides it among the atoms, and another division would give other shares.", "caution": "Some of these results are doubtful; see the notes after them.", "zero_of_the_shifts": "The blank only adds HfO₂ to HfO₂, which should shift nothing, yet its vacuum step lies 0.21 ± 0.05 V from that of the stack with no layer, for an unknown cause. So the zero of these shifts is unsure by about that much, and those from the blank were mostly more negative than the measured ones. This layer's mean shift is negative from the blank and positive from the stack with no layer, so the calculation doesn't show which way it moves a threshold.", "threshold_shift_of_all_cells_V": {"mean": -0.112, "standard_error": 0.088, "cells": 124, "mean_from_the_stack_with_no_layer": 0.103}, "r2SCAN": {"vacuum_step_hafnia_less_silica_eV": -1.026, "slab_gap_eV": 4.202, "highest_filled_state_shares": {"Si": 0.0, "O": 0.96, "Hf": 0.03, "Dy": 0.0, "Al": 0.0}, "lowest_empty_state_shares": {"Si": 0.01, "O": 0.44, "Hf": 0.55, "Dy": 0.0, "Al": 0.0}, "threshold_shift_V": -0.155, "largest_force_left_eV_per_angstrom": 0.109, "dopants": {"Al": {"effective_coordination_number": 4.86, "oxygen_bond_angstrom": 1.83, "share_of_its_oxygens_on_Si": 0.5, "share_of_its_oxygens_on_Hf": 0.9}, "Dy": {"effective_coordination_number": 4.63, "oxygen_bond_angstrom": 2.209, "share_of_its_oxygens_on_Si": 0.78, "share_of_its_oxygens_on_Hf": 0.44}}, "Si_O_Si_bridges": 38, "oxygens_on_one_Si": 20, "O_O_bonds": 0}, "structure_from_the_learned_potentials": {"cell_angstrom": [10.5, 10.5, 28.0], "elements": "Si Si O O O Si O Si Si O O Si O O Si O O O O O O Si O O Si Si Si Si O O O Si O O O O Si O Si O O O O O Si O O O Si O O Si O Si O O Si O O O Si O Si O O O O O Si O Si O O O O Hf O Hf O Hf O O Hf O Hf Hf O O Hf O O O Hf O Hf O Hf O O O Hf O Hf O Hf Hf O Hf O O O O O O O O O O O O Hf O O O O Hf Hf O O Hf O O O Hf Hf Hf O Hf O O Hf O O O O Dy O Al O O Al O O Dy", "tags": "0110110001000111101101101011110110011101111111001001001110100000110001002121111122221222211212122111112211122121112121212212121212222122211122111111111111", "positions_angstrom": [[5.265, 9.789, 6.389], [7.634, 5.696, 9.448], [3.481, 4.231, 16.952], [4.364, 3.748, 6.794], [8.797, 5.337, 10.572], [3.227, 2.764, 16.489], [2.082, 4.79, 7.445], [4.171, 7.804, 8.403], [0.012, 1.104, 7.116], [4.662, 10.421, 11.499], [4.382, 6.175, 8.122], [0.307, 8.926, 6.125], [2.952, 1.602, 7.599], [7.244, 1.718, 18.099], [9.495, 8.461, 11.563], [8.758, 8.884, 14.784], [6.353, 5.909, 12.887], [5.263, 8.869, 7.767], [10.026, 3.034, 11.212], [9.512, 9.992, 12.039], [6.665, 4.502, 8.915], [3.443, 9.649, 10.81], [1.792, 2.909, 9.348], [0.81, 10.486, 6.228], [1.317, 0.88, 15.429], [8.231, 9.89, 6.362], [1.662, 7.951, 12.867], [6.804, 7.053, 11.851], [2.582, 6.507, 12.878], [0.747, 4.589, 13.788], [0.596, 0.721, 8.614], [6.978, 2.901, 12.579], [3.112, 3.998, 12.869], [3.448, 6.298, 5.753], [4.139, 8.991, 5.463], [8.211, 7.718, 12.186], [1.816, 4.979, 12.673], [7.854, 1.963, 9.236], [2.056, 1.378, 8.932], [2.5, 9.028, 12.001], [9.384, 8.389, 9.926], [0.083, 1.295, 14.52], [6.657, 6.713, 10.284], [5.428, 2.704, 13.046], [10.197, 4.465, 10.551], [4.974, 4.911, 14.529], [1.498, 8.148, 5.334], [10.365, 4.466, 8.921], [8.621, 1.879, 17.257], [6.758, 9.815, 5.703], [2.825, 8.132, 7.544], [6.641, 2.967, 9.489], [8.307, 6.558, 8.214], [2.994, 7.885, 5.937], [3.872, 8.34, 9.905], [2.66, 0.31, 9.969], [4.368, 3.59, 13.819], [8.932, 0.849, 6.753], [0.296, 7.649, 12.083], [9.318, 9.075, 5.435], [3.603, 5.219, 7.014], [0.397, 2.699, 7.006], [4.455, 2.186, 7.401], [5.073, 0.924, 6.564], [6.669, 3.382, 11.067], [1.064, 5.101, 11.24], [5.297, 2.321, 8.8], [10.45, 8.149, 7.543], [1.056, 3.74, 8.114], [6.167, 0.343, 14.033], [9.045, 8.014, 8.372], [8.076, 9.159, 7.795], [1.937, 5.65, 22.607], [4.473, 9.043, 14.256], [8.933, 5.65, 22.603], [8.667, 7.46, 15.972], [6.296, 7.16, 15.097], [3.621, 5.434, 18.519], [3.667, 7.098, 15.703], [7.234, 10.231, 18.283], [8.926, 2.841, 22.663], [1.932, 0.4, 22.613], [0.184, 1.692, 22.241], [0.188, 0.438, 20.657], [4.61, 0.307, 15.328], [8.94, 9.529, 21.143], [8.938, 0.401, 22.614], [0.183, 3.164, 20.854], [3.685, 6.94, 22.239], [7.896, 1.575, 12.449], [5.446, 4.469, 19.03], [5.434, 8.09, 22.666], [6.958, 5.667, 18.382], [5.43, 0.4, 22.599], [1.907, 8.13, 16.372], [7.193, 0.433, 20.656], [1.936, 4.278, 21.135], [10.433, 7.427, 16.968], [1.842, 4.489, 19.053], [1.876, 9.908, 19.006], [4.65, 6.952, 13.9], [1.438, 8.215, 14.43], [8.93, 4.275, 21.137], [7.171, 5.686, 20.657], [0.319, 5.63, 18.291], [3.696, 0.052, 18.56], [3.6, 9.324, 16.932], [5.428, 4.28, 21.139], [1.937, 2.842, 22.663], [8.899, 5.135, 18.841], [1.935, 8.092, 22.665], [0.068, 4.666, 16.61], [2.68, 0.383, 14.754], [5.394, 9.664, 19.036], [7.189, 8.41, 20.854], [9.926, 2.028, 18.239], [5.43, 5.648, 22.617], [9.007, 9.585, 19.06], [3.673, 0.431, 20.651], [8.606, 2.647, 15.868], [5.436, 9.521, 21.136], [5.428, 2.84, 22.663], [2.155, 6.814, 17.95], [3.686, 8.406, 20.846], [7.034, 5.145, 16.519], [3.68, 1.691, 22.233], [9.717, 4.132, 14.963], [3.682, 3.154, 20.838], [1.712, 2.232, 16.336], [7.184, 6.939, 22.241], [0.188, 8.41, 20.844], [0.189, 5.687, 20.652], [7.178, 3.16, 20.844], [0.026, 0.158, 18.39], [0.188, 6.944, 22.235], [1.937, 9.528, 21.137], [3.689, 5.683, 20.655], [5.34, 8.029, 16.681], [0.984, 10.181, 16.572], [4.026, 1.542, 17.284], [7.18, 1.694, 22.235], [8.94, 8.09, 22.666], [4.032, 2.536, 15.054], [5.094, 6.847, 18.225], [5.633, 8.109, 12.288], [9.202, 1.216, 10.673], [8.72, 5.856, 14.744], [5.427, 9.756, 12.877], [8.813, 0.254, 16.85], [7.354, 7.839, 17.534], [6.903, 5.285, 14.657], [6.047, 9.997, 16.583], [7.673, 3.834, 13.736], [8.604, 0.408, 14.271]]}, "structure_after_r2SCAN": {"cell_angstrom": [10.5, 10.5, 28.0], "elements": "Si Si O O O Si O Si Si O O Si O O Si O O O O O O Si O O Si Si Si Si O O O Si O O O O Si O Si O O O O O Si O O O Si O O Si O Si O O Si O O O Si O Si O O O O O Si O Si O O O O Hf O Hf O Hf O O Hf O Hf Hf O O Hf O O O Hf O Hf O Hf O O O Hf O Hf O Hf Hf O Hf O O O O O O O O O O O O Hf O O O O Hf Hf O O Hf O O O Hf Hf Hf O Hf O O Hf O O O O Dy O Al O O Al O O Dy", "tags": "0110110001000111101101101011110110011101111111001001001110100000110001002121111122221222211212122111112211122121112121212212121212222122211122111111111111", "positions_angstrom": [[5.265, 9.789, 6.389], [7.593, 5.715, 9.435], [3.079, 4.099, 16.867], [4.364, 3.748, 6.794], [8.724, 5.307, 10.558], [2.868, 2.628, 16.399], [2.082, 4.79, 7.445], [4.171, 7.804, 8.403], [0.012, 1.104, 7.116], [4.548, 10.36, 11.522], [4.382, 6.175, 8.122], [0.307, 8.926, 6.125], [2.952, 1.602, 7.599], [6.918, 1.612, 18.013], [9.314, 8.381, 11.575], [8.359, 8.742, 14.755], [6.133, 5.805, 12.853], [5.263, 8.869, 7.767], [9.916, 2.994, 11.212], [9.257, 9.891, 12.098], [6.665, 4.502, 8.915], [3.348, 9.599, 10.802], [1.796, 2.91, 9.348], [0.81, 10.486, 6.228], [1.006, 0.732, 15.318], [8.231, 9.89, 6.362], [1.491, 7.895, 12.818], [6.637, 6.956, 11.848], [2.391, 6.436, 12.881], [0.488, 4.591, 13.803], [0.596, 0.721, 8.614], [6.721, 2.787, 12.547], [2.829, 3.873, 12.883], [3.448, 6.298, 5.753], [4.139, 8.991, 5.463], [8.068, 7.567, 12.178], [1.595, 4.92, 12.705], [7.839, 1.985, 9.265], [2.056, 1.378, 8.932], [2.359, 8.948, 11.947], [9.289, 8.392, 9.934], [-0.192, 1.115, 14.354], [6.558, 6.688, 10.256], [5.154, 2.6, 12.962], [10.101, 4.417, 10.532], [4.718, 4.788, 14.474], [1.498, 8.148, 5.334], [10.365, 4.466, 8.921], [8.31, 1.72, 17.18], [6.758, 9.815, 5.703], [2.825, 8.132, 7.544], [6.616, 2.977, 9.489], [8.307, 6.558, 8.214], [2.994, 7.885, 5.937], [3.833, 8.312, 9.901], [2.621, 0.286, 9.96], [4.11, 3.463, 13.784], [8.932, 0.849, 6.753], [0.144, 7.585, 12.021], [9.318, 9.075, 5.435], [3.603, 5.219, 7.014], [0.397, 2.699, 7.006], [4.455, 2.186, 7.401], [5.073, 0.924, 6.564], [6.509, 3.364, 11.062], [0.933, 5.061, 11.244], [5.297, 2.321, 8.8], [10.45, 8.149, 7.543], [1.056, 3.74, 8.114], [5.914, 0.276, 14.061], [9.045, 8.014, 8.372], [8.076, 9.159, 7.795], [1.477, 5.465, 22.545], [4.227, 8.934, 14.219], [8.472, 5.465, 22.542], [8.25, 7.331, 15.945], [5.995, 7.03, 15.113], [3.193, 5.267, 18.461], [3.354, 6.973, 15.636], [6.81, 10.134, 18.265], [8.466, 2.656, 22.601], [1.471, 0.214, 22.551], [-0.276, 1.506, 22.179], [-0.273, 0.253, 20.596], [4.302, 0.192, 15.295], [8.479, 9.344, 21.082], [8.477, 0.216, 22.553], [-0.277, 2.979, 20.793], [3.224, 6.755, 22.177], [7.652, 1.472, 12.396], [5.005, 4.283, 18.964], [4.974, 7.905, 22.604], [6.54, 5.482, 18.336], [4.97, 0.214, 22.538], [1.555, 7.991, 16.317], [6.732, 0.248, 20.595], [1.475, 4.092, 21.074], [10.036, 7.342, 16.946], [1.402, 4.34, 18.989], [1.445, 9.682, 18.939], [4.413, 6.857, 13.866], [1.184, 8.162, 14.365], [8.47, 4.09, 21.076], [6.71, 5.501, 20.595], [-0.105, 5.514, 18.256], [3.244, -0.106, 18.501], [3.22, 9.17, 16.889], [4.967, 4.095, 21.078], [1.477, 2.657, 22.602], [8.476, 4.948, 18.806], [1.474, 7.907, 22.603], [-0.336, 4.552, 16.585], [2.396, 0.25, 14.684], [4.953, 9.525, 18.978], [6.729, 8.225, 20.792], [9.619, 1.818, 18.161], [4.97, 5.463, 22.556], [8.555, 9.414, 19.005], [3.212, 0.246, 20.59], [8.364, 2.454, 15.774], [4.975, 9.336, 21.074], [4.967, 2.655, 22.602], [1.769, 6.657, 17.871], [3.226, 8.221, 20.785], [6.689, 4.98, 16.478], [3.219, 1.506, 22.171], [9.416, 4.02, 14.898], [3.222, 2.969, 20.777], [1.355, 2.135, 16.158], [6.724, 6.754, 22.179], [-0.273, 8.225, 20.782], [-0.271, 5.502, 20.59], [6.717, 2.975, 20.783], [-0.388, -0.074, 18.311], [-0.273, 6.759, 22.173], [1.476, 9.343, 21.076], [3.229, 5.498, 20.594], [4.965, 7.879, 16.695], [0.647, 10.068, 16.484], [3.595, 1.4, 17.249], [6.72, 1.508, 22.173], [8.48, 7.905, 22.605], [3.773, 2.407, 15.017], [4.68, 6.673, 18.205], [5.489, 8.029, 12.299], [9.089, 1.156, 10.736], [8.4, 5.732, 14.722], [5.25, 9.655, 12.901], [8.44, 0.084, 16.8], [6.948, 7.668, 17.535], [6.607, 5.14, 14.628], [5.663, 9.856, 16.576], [7.389, 3.695, 13.732], [8.314, 0.282, 14.249]]}, "notes_on_the_results": {"known_limit": "Where our DFT code holds a lanthanide's 4f shell in the core, it uses pslibrary's PAW files with an added f projector. That projector was set by agreement with VASP, so a repeat in VASP isn't wholly independent. "}, "run_times": ["melt and quench of 2 cells with the learned potential PET-MAD, 64 runs (154 atoms): 1,965 to 4,939 s each on 4 vCPUs (AMD EPYC, Intel Xeon).", "r²SCAN relaxation in our DFT code, 126 runs (154 atoms): 100 to 594 s each on 16 vCPUs (AMD EPYC, Intel Xeon).", "HSE06 single point in our DFT code, 4 runs (154 atoms): 413 to 609 s each on 16 vCPUs (AMD EPYC)."]}